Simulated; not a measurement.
{"formula": "C6H8MnO4", "space_group": "C2/c", "property": "surface energy and band edges", "of": {"face": "(0 1 0)", "termination": "MnH2O2, with 2 H at 0.32 Å beneath it as cut"}, "method": {"name": "r²SCAN+rVV10 on a slab, with HSE06 for the band edges that are marked so", "program": "dft", "known_error": "Magnets with a gap are untested, and on ten faces of other crystals ionisation energies were on average 0.8 eV too low in r²SCAN and 0.4 eV off in HSE06, and up to 1.7 and 1.1 too low."}, "notes": ["The slab was started in the crystal's magnetic order, and no other was tried at the face.", "The band edges are the crystal's own, and leave out the face's states in the gap.", "The moments are sizes, for each element's outermost atoms, however deep those lie. Each is within a sphere whose radius is about 0.4 of its atom's shortest bond, so a change in that bond at the face changes the value by that alone.", "The cut breaks 6.4 Mn–O (2.21 Å) bonds per nm², for the two new faces together.", "The slab's atoms weren't shaken in DFT, so any distortion that orders the orbitals at the face may have been missed. In our tests with a U on six faces whose ions have a choice of orbitals, shaking lowered two surface energies, by 12 and 23%.", "The slab is bare and stoichiometric. A learned potential (PET-OMat) chose its cut and starting positions, from which r²SCAN+rVV10 relaxed it, with its middle held. A reconstruction may have been missed.", "The remaining notes are on the crystal's structure and ground state.", "Without a U, the gap in r²SCAN+rVV10 of a compound with moments on an open d shell can be several times too narrow.", "r²SCAN+rVV10 can choose the wrong magnetic order, or give one to a crystal that really has none."], "values": {"surface_energy_J_per_m2": 0.34, "ionisation_energy_eV": 5.09, "electron_affinity_eV": 1.92, "ionisation_energy_hse06_eV": 6.27, "electron_affinity_hse06_eV": 1.21, "gap_at_face_eV": 2.55, "filled_surface_states_above_valence_top_eV": 0.25, "empty_surface_states_below_conduction_bottom_eV": 0.37, "tensile_surface_stress_averaged_over_directions_N_per_m": 0.0, "outer_atoms_move_out_from_slab_middle_A": {"H": -0.01, "Mn": -0.18, "O": 0.0}, "moment_within_spheres_of_topmost_atoms_μB": {"Mn": 4.04}, "their_moment_within_spheres_in_the_crystal_μB": {"Mn": 4.11}}, "structure": {"cell": {"a": 13.629, "b": 11.492, "c": 4.813, "beta": 108.81}, "sites": [["Mn", "4e", 0, 0.0762, 0.25], ["H", "8f", 0.0836, 0.3465, 0.1452], ["H", "8f", 0.1204, 0.3968, 0.8443], ["H", "8f", 0.2029, 0.4196, 0.2097], ["H", "8f", 0.2296, 0.2041, 0.2738], ["C", "8f", 0.1271, 0.1589, 0.8539], ["C", "8f", 0.149, 0.3585, 0.0635], ["C", "8f", 0.2032, 0.2425, 0.0546], ["O", "8f", 0.0987, 0.0708, 0.9711], ["O", "8f", 0.0957, 0.1801, 0.5837]], "relaxed_in": "r²SCAN+rVV10", "starting_structure": "a measured one from the Crystallography Open Database", "slab": {"atoms": 114, "thickness_A": 17.2, "surface_cell": {"a": 4.81, "b": 12.91, "gamma": 91.9}}}, "ground_state": {"method": "r²SCAN+rVV10", "program": "dft", "energy_above_hull_meV_per_atom": 103, "magnetic_order": "antiferromagnetic"}, "run_times": {"this_property": ["The learned potential PET-OMat, first guess at the structure, which DFT may not use (38 atoms): 14 s on 4 vCPUs (AMD EPYC).", "The learned potential PET-OMat, screening and relaxations of candidate slabs, 6 runs: from 12 s (at most 96 atoms) to 19 min (at most 200 atoms, 10 faces) on 16 vCPUs (AMD EPYC), summing to 40 min.", "r²SCAN+rVV10 relaxation in a fixed cell, 6 runs (spin-polarised, cell with vacuum): from 71 s (76 atoms, 8 k-points, 7 steps) to 8.4 min (190 atoms, 4 k-points, 16 steps) on 16 vCPUs (AMD EPYC), summing to 20 min.", "r²SCAN+rVV10 single point, 12 runs (spin-polarised): from 20 s (76 atoms, 3 k-points, cell with vacuum) to 2.5 min (190 atoms, 9 k-points, cell with vacuum) on 16 vCPUs (AMD EPYC), summing to 10 min.", "r²SCAN+rVV10 single point with band energies, 5 runs (spin-polarised): from 11 s (38 atoms, 24 k-points, bands at 1 k-point) to 4.5 min (190 atoms, 9 k-points, bands at 17 k-points, cell with vacuum) on 16 vCPUs (AMD EPYC), summing to 11 min.", "HSE06 single point with band energies (38 atoms, 18 k-points, bands at 5 k-points, spin-polarised): 56 s on 16 vCPUs (AMD EPYC).", "HSE06 single point, 3 runs (spin-polarised, cell with vacuum): from 87 s (76 atoms, 3 k-points) to 4.2 min (114 atoms, 4 k-points) on 16 vCPUs (AMD EPYC), summing to 8.7 min.", "Together these used 24 vCPU-hours.", "These runs were for 3 cuts of its faces together."]}}